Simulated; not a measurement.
{"formula": "Y", "space_group": "P6_3/mmc", "property": "the elastic constants, and the bulk, shear and Young's moduli", "method": {"name": "small strains, starting from the crystal as relaxed in BLYP", "program": "our DFT code", "run_in": "BLYP", "as_run": ["Our DFT code strained the relaxed crystal, in BLYP."], "in_general": "The cell is strained slightly along each independent direction, its atoms are relaxed, and the elastic constants are read from the stresses, in the ground state's own method and magnetic order. The moduli are Hill's means for a dense polycrystal at 0 K. They say how a perfect crystal gives at first, and nothing of when it yields or breaks. Our DFT code, VASP or ABINIT gives the forces and stresses, and our own scripts fit the constants to them. Outside our DFT code they also relax the atoms, and they correct VASP's stress for its cutoff."}, "notes": ["Our DFT code strained the relaxed crystal, in BLYP."], "values": {"bulk_modulus_in_GPa": 39, "shear_modulus_in_GPa": 24, "Young's_modulus_in_GPa": 60}, "structure": {"cell": {"a": 3.691, "c": 5.717}, "sites": [["Y", "2c", "1/3", "2/3", 0.25]], "relaxed_in": "BLYP", "starting_structure": "a measured one from the Crystallography Open Database"}, "notes_on_the_results": {"notes": ["Elastic constants in GPa (atoms relaxed under strains of about 2%, x along a and y in the plane of a and b): C₁₁ = 71.1, C₁₂ = 23.3, C₁₃ = 22.6, C₃₃ = 75.8, C₄₄ = 23.1.", "A polycrystal, by Hill's mean: bulk modulus 39.4 GPa, shear modulus 23.9 GPa, Young's modulus 59.7 GPa, Poisson's ratio 0.25."]}, "run_times": {"this_calculation": ["Our DFT code, BLYP relaxation in a fixed cell for the elastic constants, 2 runs (2 atoms, 6,776 k-points, 1 step): 3 s each on 4 vCPUs (AMD EPYC).", "Our DFT code, BLYP relaxation in a fixed cell for the elastic constants, 2 runs (2 atoms, 6,776 k-points, 3 steps): 29 to 30 s each on 16 vCPUs.", "Together these used 16 vCPU-minutes."]}}